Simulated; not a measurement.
{"formula": "Sc2Ru3Cu", "space_group": "R-3m", "property": "electric field gradients and quadrupole couplings", "method": {"name": "r²SCAN", "program": "dft", "known_error": "In our tests on 74 crystals, none a known magnet or with a U, 83 quadrupole couplings lay typically 10% from the measured ones, but small ones can be far off, and in four salts with nearly degenerate d orbitals Fe's Mössbauer splittings were mostly 1.6 to 3 times too large."}, "notes": ["The gradients are for atoms at rest. Vzz is the tensor's principal value of largest size. A coupling is the size of eQVzz/h, for the isotope's tabulated quadrupole moment Q (Stone, IAEA, INDC(NDS)-0833, 2021).", "The gradients are those of the magnetic state, whose order, uneven filling of the orbitals or slight distortion can give a site a gradient or an asymmetry that the structure's symmetry forbids. Where it makes a site's atoms differ, the largest is given. An NQR line leaves out the hyperfine field of that order, which would split it."], "caution": "Some of these results are doubtful; see the notes after them.", "values": {"sites": {"Sc": {"Vzz_1e21_V_per_m2": -0.99, "asymmetry": 0.0, "isotope": "45Sc", "quadrupole_coupling_size_MHz": 5.29, "highest_NQR_line_MHz": 1.13}, "Ru": {"Vzz_1e21_V_per_m2": 3.72, "asymmetry": 0.5, "isotope": "101Ru", "quadrupole_coupling_size_MHz": 41.4, "highest_NQR_line_MHz": 11.9}, "Cu": {"Vzz_1e21_V_per_m2": -3.93, "asymmetry": 0.0, "Vzz_axis": "along c", "isotope": "63Cu", "quadrupole_coupling_size_MHz": 20.9, "highest_NQR_line_MHz": 10.5}}}, "structure": {"cell": {"a": 5.128, "c": 12.475}, "sites": [["Sc", "6c", 0, 0, 0.3776], ["Ru", "9d", 0.5, 0, 0.5], ["Cu", "3a", 0, 0, 0]], "relaxed_in": "r²SCAN", "starting_structure": "a calculated one from the Alexandria database"}, "ground_state": {"method": "r²SCAN", "program": "dft", "energy_above_hull_meV_per_atom": 55, "magnetic_order": "ferromagnetic", "kind_of_order_is_decided_in_this_method": false}, "notes_on_the_results": {"notes": ["By Löwdin's projections, Cu's d orbitals hold 9.63 electrons, and dxy + dx²−y² − (dxz + dyz)/2 − dz² is +0.06, with z along the axis of Vzz. These counts move charge from anions to cations, so they compare only between sites with like neighbours, and to about 0.03 electron. A positive imbalance makes Vzz more positive, but uneven p orbitals, which aren't counted, often outweigh it.", "At Sc and Ru, a coarser mesh of k-points may change the gradient by up to a quarter, or by 0.04 × 10²¹ V/m² where it is small.", "The remaining notes are on the crystal's structure and ground state.", "The magnetic order is undecided, since the lowest states are too close to rank with confidence. DFT often gives a metal weak moments that the real one lacks, so this one's may not be real.", "The ground state leaves out spin–orbit coupling, which is strong on Ru, and can change or remove the moments, and with them the order and any gap."]}, "run_times": {"this_property": ["r²SCAN single point with electric field gradients, 2 runs (6 atoms, spin-polarised): 33 s (2,000 k-points) and 59 s (16×16×16 k-mesh) on 16 vCPUs (AMD EPYC).", "r²SCAN single point (6 atoms, 1,024 k-points, spin-polarised): 46 s on 4 vCPUs (AMD EPYC).", "Together these used 28 vCPU-minutes."]}}